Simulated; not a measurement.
{"formula": "Ca2TaWO6", "space_group": "P2_1/c", "property": "effective masses", "method": {"name": "r²SCAN+U without spin–orbit coupling or phonons, as the bare bands' conductivity masses, averaged over each edge's carriers at 300 K", "program": "The DFT code and BoltzTraP2 26.3.1"}, "notes": ["A carrier's mass is the harmonic mean over directions.", "The distance to the next band is the least at one k-point, among the states within 0.1 eV of the edge.", "Spin–orbit coupling on its heavy atoms can change the masses markedly.", "The moments are held in their order, which a real crystal may have lost at 300 K. Another order, even of nearly the same energy, can halve or double a heavy mass.", "These masses can depend strongly on the U, and with the same U two codes differed by a quarter in one of our tests. Real carriers in such a crystal may hop as small polarons, which are left out.", "The remaining notes are on the crystal's structure and ground state.", "A non-collinear magnetic order, of which none was calculated, may be lower.", "The gap in r²SCAN+U may be too narrow, but a U on Mo or W can also open a gap in a crystal that is really a metal.", "The magnetic orders were compared without spin–orbit coupling, which is strong on W, and can change which is lowest.", "r²SCAN+U can choose the wrong magnetic order, or give one to a crystal that really has none."], "caution": "Some of these results are doubtful; see the notes after them.", "values": {"electron_mass_mₑ": 2.4, "electron_masses_by_direction_mₑ": {"normal to the ab plane": 1.1, "along a": 5.3, "along b": 6.3}, "electron_density_of_states_mass_mₑ": 3.9, "effective_density_of_conduction_states_at_300_K_per_cm3": 1.9e+20, "distance_to_the_next_conduction_band_of_its_spin_eV": 0.0, "hole_mass_mₑ": 8.0, "hole_masses_by_direction_mₑ": {"at 6° from a": 4.0, "at 6° from the normal to the ab plane": 11, "along b": 32}, "hole_density_of_states_mass_mₑ": 12, "effective_density_of_valence_states_at_300_K_per_cm3": 1e+21, "distance_to_the_next_valence_band_of_its_spin_eV": 0.0}, "structure": {"cell": {"a": 5.483, "b": 5.69, "c": 9.558, "beta": 124.64}, "sites": [["Ca", "4e", 0.266, 0.0522, 0.7528], ["Ta", "2a", 0, 0, 0], ["W", "2d", 0.5, 0, 0.5], ["O", "4e", 0.1418, 0.0389, 0.2418], ["O", "4e", 0.2481, 0.7132, 0.0568], ["O", "4e", 0.3393, 0.1934, 0.0464]], "relaxed_in": "r²SCAN+U (U = 3 eV on W)", "starting_structure": "a calculated one from the Alexandria database"}, "ground_state": {"method": "r²SCAN+U", "program": "dft", "energy_above_hull_meV_per_atom": 65, "magnetic_order": "antiferromagnetic"}, "notes_on_the_results": {"notes": ["The magnetic cell is twice as large as the crystal's primitive cell. That folds the bands, so the next band can be the same one, brought from another wavevector.", "The remaining notes are on the crystal's structure and ground state.", "The lowest calculated mixture of competing phases rests on the fitted energy of W, with which that metal's compounds are usually off by 0.1 eV for each of its atoms, and seldom by over 0.3. Alloys and other metal-rich compounds of W are left out in r²SCAN+U, and one of them might lower the mixture.", "In rougher runs, whose k-points may differ, another magnetic order lies only 1.1 meV per W above the one that is given, and has a gap in r²SCAN+U that is about 0.3 eV narrower.", "The ground state's band edges weren't searched for again with spin–orbit coupling, so its gap with that may be too wide."], "on_the_method": {"known_error": "We have no test on magnets or on bands as narrow as its holes', whose masses depend strongly on the functional and the U, and whose real carriers often hop as small polarons."}}, "run_times": {"this_property": ["r²SCAN+U single point with band energies, 5 runs (40 atoms, 80 k-points, spin-polarised): from 99 s (bands at 38 k-points) to 9.9 min (bands at 320 k-points) on 16 vCPUs (AMD EPYC), summing to 33 min.", "BoltzTraP2, band interpolation and Boltzmann transport (40 atoms, 24 bands, 527 irreducible k-points): 7 s on 4 vCPUs (AMD EPYC).", "Together these used 8.8 vCPU-hours."]}}